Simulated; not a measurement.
{"formula": "C32H36N2O4S2", "space_group": "P-1", "property": "electric field gradients and quadrupole couplings", "method": {"name": "r²SCAN+rVV10", "program": "dft", "known_error": "In our tests on 74 crystals, 83 quadrupole couplings of various elements lay typically 10% from the measured ones, and within 25% four times in five, though small ones can be far off."}, "notes": ["The gradients are for atoms at rest. Vzz is the tensor's principal value of largest size. A coupling is the size of eQVzz/h, for the isotope's tabulated quadrupole moment Q (Stone, IAEA, INDC(NDS)-0833, 2021). A site's number counts its element's sites in the structure's order.", "Our tests had no ²H, and no ¹⁴N in a molecule. Where water or a CH₃, NH₃ or NH₄ group turns, a measured coupling is an average, and can be far smaller.", "The remaining notes are on the crystal's structure and ground state.", "In a crystal of molecules, the gap in r²SCAN+rVV10 was typically 35 to 45% narrower than by G₀W₀ in our tests."], "caution": "Some of these results are doubtful; see the notes after them.", "structure": {"cell": {"a": 8.405, "b": 9.044, "c": 10.09, "alpha": 105.46, "beta": 104.25, "gamma": 99.95}, "sites": [["C", "2i", 0.0001, 0.2597, 0.2353], ["C", "2i", 0.0208, 0.242, 0.5557], ["C", "2i", 0.0581, 0.1597, 0.6544], ["C", "2i", 0.0669, 0.9033, 0.2944], ["C", "2i", 0.0688, 0.6115, 0.8139], ["C", "2i", 0.1438, 0.7383, 0.4878], ["C", "2i", 0.1473, 0.3265, 0.3705], ["C", "2i", 0.1533, 0.3129, 0.5051], ["C", "2i", 0.1887, 0.6754, 0.9677], ["C", "2i", 0.2311, 0.8845, 0.3392], ["C", "2i", 0.268, 0.8003, 0.4353], ["C", "2i", 0.2631, 0.5486, 0.014], ["C", "2i", 0.351, 0.1805, 0.0443], ["C", "2i", 0.3675, 0.9494, 0.2857], ["C", "2i", 0.4155, 0.4552, 0.4873], ["C", "2i", 0.4466, 0.1234, 0.1597], ["H", "2i", 0.0378, 0.4829, 0.1944], ["H", "2i", 0.0382, 0.9672, 0.2187], ["H", "2i", 0.0444, 0.1917, 0.1507], ["H", "2i", 0.101, 0.8229, 0.7506], ["H", "2i", 0.1339, 0.5568, 0.7401], ["H", "2i", 0.1193, 0.724, 0.0406], ["H", "2i", 0.1718, 0.6687, 0.559], ["H", "2i", 0.1848, 0.1424, 0.6877], ["H", "2i", 0.1615, 0.4469, 0], ["H", "2i", 0.2522, 0.082, 0.9606], ["H", "2i", 0.293, 0.2717, 0.0913], ["H", "2i", 0.2906, 0.7756, 0.9779], ["H", "2i", 0.3413, 0.5928, 0.1272], ["H", "2i", 0.3413, 0.5049, 0.948], ["H", "2i", 0.3947, 0.7835, 0.4668], ["H", "2i", 0.4367, 0.2311, 0.993], ["H", "2i", 0.511, 0.0346, 0.119], ["H", "2i", 0.4586, 0.7786, 0.7522], ["O", "2i", 0.3243, 0.0534, 0.2186], ["O", "2i", 0.5022, 0.9141, 0.2999], ["N", "2i", 0.2955, 0.4068, 0.3628], ["S", "2i", 0.3557, 0.4029, 0.6239]], "relaxed_in": "r²SCAN+rVV10", "starting_structure": "a measured one from the Crystallography Open Database"}, "values": {"sites": {"C1": {"Vzz_1e21_V_per_m2": 0.7, "asymmetry": 0.86}, "C2": {"Vzz_1e21_V_per_m2": 2.59, "asymmetry": 0.58}, "C3": {"Vzz_1e21_V_per_m2": 2.73, "asymmetry": 0.2}, "C4": {"Vzz_1e21_V_per_m2": 3.27, "asymmetry": 0.12}, "C5": {"Vzz_1e21_V_per_m2": 0.75, "asymmetry": 0.7}, "C6": {"Vzz_1e21_V_per_m2": 2.54, "asymmetry": 0.24}, "C7": {"Vzz_1e21_V_per_m2": -1.88, "asymmetry": 0.86}, "C8": {"Vzz_1e21_V_per_m2": -1.93, "asymmetry": 0.64}, "C9": {"Vzz_1e21_V_per_m2": -0.33, "asymmetry": 0.29}, "C10": {"Vzz_1e21_V_per_m2": 2.06, "asymmetry": 0.74}, "C11": {"Vzz_1e21_V_per_m2": 3.4, "asymmetry": 0.07}, "C12": {"Vzz_1e21_V_per_m2": 0.5, "asymmetry": 0.52}, "C13": {"Vzz_1e21_V_per_m2": 0.79, "asymmetry": 0.58}, "C14": {"Vzz_1e21_V_per_m2": -3.4, "asymmetry": 0.86}, "C15": {"Vzz_1e21_V_per_m2": -1.84, "asymmetry": 0.18}, "C16": {"Vzz_1e21_V_per_m2": 4.75, "asymmetry": 0.11}, "H1": {"Vzz_1e21_V_per_m2": 2.69, "asymmetry": 0.03, "isotope": "2H", "quadrupole_coupling_size_MHz": 0.186, "highest_NQR_line_MHz": 0.141}, "H2": {"Vzz_1e21_V_per_m2": 2.91, "asymmetry": 0.05, "isotope": "2H", "quadrupole_coupling_size_MHz": 0.201, "highest_NQR_line_MHz": 0.154}, "H3": {"Vzz_1e21_V_per_m2": 2.69, "asymmetry": 0.01, "isotope": "2H", "quadrupole_coupling_size_MHz": 0.186, "highest_NQR_line_MHz": 0.14}, "H4": {"Vzz_1e21_V_per_m2": 2.73, "asymmetry": 0.02, "isotope": "2H", "quadrupole_coupling_size_MHz": 0.188, "highest_NQR_line_MHz": 0.142}, "H5": {"Vzz_1e21_V_per_m2": 2.75, "asymmetry": 0.03, "isotope": "2H", "quadrupole_coupling_size_MHz": 0.19, "highest_NQR_line_MHz": 0.144}, "H6": {"Vzz_1e21_V_per_m2": 2.72, "asymmetry": 0.02, "isotope": "2H", "quadrupole_coupling_size_MHz": 0.188, "highest_NQR_line_MHz": 0.142}, "H7": {"Vzz_1e21_V_per_m2": 2.88, "asymmetry": 0.07, "isotope": "2H", "quadrupole_coupling_size_MHz": 0.199, "highest_NQR_line_MHz": 0.153}, "H8": {"Vzz_1e21_V_per_m2": 2.77, "asymmetry": 0.08, "isotope": "2H", "quadrupole_coupling_size_MHz": 0.192, "highest_NQR_line_MHz": 0.148}, "H9": {"Vzz_1e21_V_per_m2": 2.81, "asymmetry": 0.03, "isotope": "2H", "quadrupole_coupling_size_MHz": 0.194, "highest_NQR_line_MHz": 0.147}, "H10": {"Vzz_1e21_V_per_m2": 2.82, "asymmetry": 0.03, "isotope": "2H", "quadrupole_coupling_size_MHz": 0.195, "highest_NQR_line_MHz": 0.147}, "H11": {"Vzz_1e21_V_per_m2": 2.77, "asymmetry": 0.01, "isotope": "2H", "quadrupole_coupling_size_MHz": 0.192, "highest_NQR_line_MHz": 0.145}, "H12": {"Vzz_1e21_V_per_m2": 2.75, "asymmetry": 0.02, "isotope": "2H", "quadrupole_coupling_size_MHz": 0.19, "highest_NQR_line_MHz": 0.143}, "H13": {"Vzz_1e21_V_per_m2": 2.79, "asymmetry": 0.03, "isotope": "2H", "quadrupole_coupling_size_MHz": 0.193, "highest_NQR_line_MHz": 0.146}, "H14": {"Vzz_1e21_V_per_m2": 2.79, "asymmetry": 0.03, "isotope": "2H", "quadrupole_coupling_size_MHz": 0.193, "highest_NQR_line_MHz": 0.146}, "H15": {"Vzz_1e21_V_per_m2": 2.87, "asymmetry": 0.04, "isotope": "2H", "quadrupole_coupling_size_MHz": 0.199, "highest_NQR_line_MHz": 0.151}, "H16": {"Vzz_1e21_V_per_m2": 2.8, "asymmetry": 0.03, "isotope": "2H", "quadrupole_coupling_size_MHz": 0.193, "highest_NQR_line_MHz": 0.147}, "H17": {"Vzz_1e21_V_per_m2": 2.7, "asymmetry": 0.08, "isotope": "2H", "quadrupole_coupling_size_MHz": 0.187, "highest_NQR_line_MHz": 0.144}, "H18": {"Vzz_1e21_V_per_m2": 2.69, "asymmetry": 0.08, "isotope": "2H", "quadrupole_coupling_size_MHz": 0.186, "highest_NQR_line_MHz": 0.143}, "O1": {"Vzz_1e21_V_per_m2": 15.5, "asymmetry": 0.38, "isotope": "17O", "quadrupole_coupling_size_MHz": 9.59, "highest_NQR_line_MHz": 2.8}, "O2": {"Vzz_1e21_V_per_m2": -14.7, "asymmetry": 0.02, "isotope": "17O", "quadrupole_coupling_size_MHz": 9.11, "highest_NQR_line_MHz": 2.73}, "N": {"Vzz_1e21_V_per_m2": -8.06, "asymmetry": 0.05, "Vzz_axis": "at 57° to its shortest bond (to C)", "isotope": "14N", "quadrupole_coupling_size_MHz": 3.98, "highest_NQR_line_MHz": 3.04}, "S": {"Vzz_1e21_V_per_m2": 15.5, "asymmetry": 0.53, "isotope": "33S", "quadrupole_coupling_size_MHz": 26.0, "highest_NQR_line_MHz": 13.6}}}, "ground_state": {"method": "r²SCAN+rVV10", "program": "dft", "energy_above_hull_meV_per_atom": 149, "magnetic_order": "none"}, "notes_on_the_results": {"notes": ["By Löwdin's projections, N's p orbital along the axis of Vzz holds 1.58 electrons, and the two across it 1.16 each on average. These counts move charge from anions to cations, so they compare only between sites with like neighbours, and to about 0.03 electron. In our tests such counts followed large changes of a gradient, but not always those of about 10%.", "Where the asymmetry is near 1, Vzz's sign and axis say little.", "The remaining notes are on the crystal's structure and ground state.", "Its volume ends 8% smaller than in the measured structure from which it began. The calculation leaves out thermal and zero-point expansion."]}, "run_times": {"this_property": ["r²SCAN+rVV10 single point with electric field gradients (76 atoms, 80 k-points): 23 s on 16 vCPUs (AMD EPYC).", "r²SCAN+rVV10 single point (76 atoms, 80 k-points): 75 s on 16 vCPUs (AMD EPYC).", "Together these used 26 vCPU-minutes."]}}